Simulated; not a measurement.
{"formula": "Cu2FeGeS4", "space_group": "I-42m", "property": "lattice thermal conductivity", "of": {"temperature_K": 600}, "method": {"name": "the phonons' Boltzmann equation with three-phonon, four-phonon and isotope scattering but none by spins, and wave-like tunnelling between branches, on forces from r²SCAN", "program": "The DFT code, phono3py 4.13 and FourPhonon 1.3, with our own scripts for the force constants", "known_error": "In our test of r²SCAN near 300 K on 7 crystals with such strongly damped phonons, it was typically a factor of 1.4 from the measured value, and mostly too low. None of those was a metal or a magnet, or held hydrogen."}, "notes": ["The conductivity is a mean over directions, for the perfect lattice as it is at 0 K, whether or not that survives to this temperature.", "The force constants were fitted to the forces in 68 randomly displaced supercells, with Born charges found by perturbation theory with PBEsol+U, on the crystal as relaxed in that, with a U of 3.5 eV on Fe.", "The strongest bonds set the cubic forces' share, which says little of a loosely held atom.", "The carriers' medians are weighted by the heat that each mode carries, and that of the free path needn't be the product of the other two. These medians follow whichever modes still carry the heat, so more scattering can raise them.", "Branches are counted from the lowest at each wavevector.", "The phonons' mesh has 1,210 wavevectors, and a listed mode's share of the heat is that of all its equivalent wavevectors together. The modes nearest Γ also stand for the longer waves that the mesh misses, so their shares, and those of the lowest frequencies, depend on the mesh. The four-phonon rates are sampled at random, so the lifetime and share of a mode that is scattered mostly that way can be far off.", "Tunnelling between branches is in the conductivity, and is left out of the shares of the heat and of the medians.", "The grains' walls are taken to scatter every phonon. The values by axis within one grain have the bulk crystal's tunnelling.", "The heat capacity and the diffusivity too are the vibrations' alone.", "Wavevectors q are in the reciprocal axes of the conventional cell.", "The remaining notes are on the crystal's structure and ground state.", "r²SCAN can choose the wrong magnetic order, or give one to a crystal that really has none."], "caution": "Some of these results are doubtful; see the notes after them.", "structure": {"cell": {"a": 5.313, "c": 10.437}, "sites": [["Cu", "4d", 0, 0.5, 0.25], ["Fe", "2a", 0, 0, 0], ["Ge", "2b", 0, 0, 0.5], ["S", "8i", 0.2452, 0.2452, 0.3741]], "relaxed_in": "r²SCAN", "starting_structure": "a measured one from the Crystallography Open Database"}, "values": {"conductivity_W_per_m_K": 4.1, "conductivity_by_axis_W_per_m_K": {"a": 4.2, "b": 4.2, "c": 4.0}, "isotopically_pure_conductivity_W_per_m_K": 4.1, "conductivity_in_100_nm_grains_W_per_m_K": 2.4, "conductivity_by_axis_within_one_100_nm_grain_W_per_m_K": {"a": 2.5, "b": 2.5, "c": 2.2}, "frequency_below_which_heat_is_carried_in_100_nm_grains_cm-1": {"50%": 52, "90%": 112}, "percent_of_heat_by_the_lowest_three_branches_in_100_nm_grains": 84, "lattice_thermal_diffusivity_mm2_per_s": 1.9, "isochoric_heat_capacity_MJ_per_m3_K": 2.19, "heat_carriers": {"median_free_path_nm": 70, "median_speed_km_per_s": 2.7, "median_lifetime_ps": 27, "percent_of_heat_capacity_that_carries_half_the_heat": 0.46}, "frequency_below_which_heat_is_carried_cm-1": {"50%": 41, "90%": 77}, "percent_of_heat_by_frequency_cm-1": {"0 to 20": 12, "20 to 40": 36, "40 to 60": 31, "60 to 80": 11, "80 to 100": 3, "100 to 120": 2, "over 120": 5}, "percent_of_heat_by_branch": {"1": 36, "2": 32, "3": 23, "4": 1, "5": 1, "6": 1, "7 to 24": 7}, "modes_that_carry_the_most_heat": [{"branch": 3, "at": "q = (1/11, 0, 0)", "equivalent_wavevectors": 4, "frequency_cm-1": 29, "speed_km_per_s": 5.0, "lifetime_ps": 61, "percent_of_heat": 6.3}, {"branch": 2, "at": "q = (1/11, 0, 0)", "equivalent_wavevectors": 4, "frequency_cm-1": 20, "speed_km_per_s": 3.3, "lifetime_ps": 100, "percent_of_heat": 4.5}, {"branch": 3, "at": "q = (1/11, 0, 1/5)", "equivalent_wavevectors": 8, "frequency_cm-1": 47, "speed_km_per_s": 5.2, "lifetime_ps": 22, "percent_of_heat": 4.5}, {"branch": 1, "at": "q = (1/11, 0, 1/5)", "equivalent_wavevectors": 8, "frequency_cm-1": 19, "speed_km_per_s": 2.2, "lifetime_ps": 85, "percent_of_heat": 3.3}, {"branch": 2, "at": "q = (1/11, 0, 1/5)", "equivalent_wavevectors": 8, "frequency_cm-1": 29, "speed_km_per_s": 3.2, "lifetime_ps": 41, "percent_of_heat": 3.3}, {"branch": 1, "at": "q = (1/11, 0, 0)", "equivalent_wavevectors": 4, "frequency_cm-1": 18, "speed_km_per_s": 3.1, "lifetime_ps": 75, "percent_of_heat": 3.1}, {"branch": 3, "at": "q = (0, 0, 1/5)", "equivalent_wavevectors": 2, "frequency_cm-1": 32, "speed_km_per_s": 5.0, "lifetime_ps": 47, "percent_of_heat": 2.9}, {"branch": 3, "at": "q = (1/11, 1/11, 0)", "equivalent_wavevectors": 4, "frequency_cm-1": 45, "speed_km_per_s": 5.2, "lifetime_ps": 28, "percent_of_heat": 2.8}], "heat_capacity_weighted_anharmonic_linewidth_percent_of_frequency": 5.3, "cubic_forces_at_classical_thermal_displacements_percent_of_harmonic": 29, "four_phonon_percent_of_heat_carrying_phonons_scattering": 23, "tunnelling_percent_of_conductivity": 5}, "ground_state": {"method": "r²SCAN", "program": "dft", "energy_above_hull_meV_per_atom": 0, "magnetic_order": "antiferromagnetic"}, "notes_on_the_results": {"notes": ["The forces are those of the antiferromagnetic state that was calculated, at 0 K. Its spins then have less symmetry than the crystal, so the fit averages the force constants over their domains, and misses the harmonic forces by 1.0%. Heat that the spins carry is left out, and so is their scattering of phonons. That scattering would lower the lattice's part, above all where the spins are disordered. In our test at 300 K, MnF₂, MnO and MnTe, and NiO and Fe₂O₃ with a U, came out at 0.7 to 1.4 times their measured conductivities, but Cr₂O₃ at 3.4 times.", "The conductivity would be 31% higher without four-phonon scattering, and unchanged in the relaxation-time approximation.", "Our own correction for the longest sound waves, which phono3py's mesh samples poorly, gives 16% of the conductivity.", "Tunnelling isn't calculated again for the mean values without four-phonon scattering, with one isotope of each element and in grains, but is held at 0.22 W/(m K).", "By the fitted force constants, the lowest optical mode at Γ is 92 cm⁻¹, moving the atoms mostly along c, with 90% of its kinetic energy on Cu and 10% on S; and the lowest mode of the waves that double the cell, at q = (1/2, 1/2, 0), is 65 cm⁻¹, moving the atoms mostly perpendicular to c, with 78% of its kinetic energy on Cu and 22% on S.", "At 600 K its phonons are strongly damped. Heat then also shifts their frequencies, which is left out, and can change the value by a third or more.", "A separate calculation of its harmonic spectrum, by frozen waves, found no imaginary mode at its own wavevectors.", "The remaining notes are on the crystal's structure and ground state.", "Without a U, the gap in r²SCAN of a compound with moments on an open d shell can be several times too narrow."]}, "run_times": {"this_property": ["Drawing of randomly displaced supercells: 1 s on 4 vCPUs (Intel Xeon).", "r²SCAN single point, 72 runs (spin-polarised): from 19 s (48 atoms, 6 k-points) to 2.2 min (80 atoms, 2×2×2 k-mesh) on 16 vCPUs (AMD EPYC), summing to 62 min.", "PBEsol+U single point, 4 runs (16 atoms, spin-polarised): from 15 s to 22 s (both of those: 30 k-points) on 4 vCPUs (AMD EPYC), summing to 67 s.", "PBEsol+U single point, 2 runs (16 atoms, spin-polarised): 22 s (144 k-points) and 31 s (160 k-points) on 16 vCPUs (AMD EPYC).", "PBEsol+U search for the lowest filling of the orbitals, 2 runs (16 atoms, spin-polarised, light settings): 15 s (12 k-points) and 25 s (15 k-points) on 4 vCPUs (AMD EPYC).", "PBEsol+U relaxation (16 atoms, 64 k-points, spin-polarised, 5 steps): 31 s on 16 vCPUs (AMD EPYC).", "PBEsol+U single point with band energies, 2 runs (16 atoms, 144 k-points, spin-polarised): 32 s (bands at 20 k-points) and 59 s (bands at 142 k-points) on 16 vCPUs (AMD EPYC).", "PBEsol+U DFPT permittivity and Born charges with their ground state (16 atoms, 100 k-points, 240-point k-mesh for the field's response in a reduced basis, spin-polarised): 7.2 min on 32 vCPUs (AMD EPYC).", "phono3py and FourPhonon, phonon Boltzmann transport with three-phonon scattering and randomly sampled four-phonon processes, after a fit of force constants to given forces (8 atoms, 1,210 three-phonon q-points): 3.5 min on 16 vCPUs (AMD EPYC).", "Together these used 22 vCPU-hours."]}}